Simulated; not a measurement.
{"formula": "Rb5PaO5", "space_group": "C2/c", "property": "electric field gradients and quadrupole couplings", "method": {"name": "r²SCAN", "program": "dft", "known_error": "In our tests on 74 crystals, 83 quadrupole couplings of various elements lay typically 10% from the measured ones, and within 25% four times in five, though small ones can be far off."}, "notes": ["The gradients are for atoms at rest. Vzz is the tensor's principal value of largest size. A coupling is the size of eQVzz/h, for the isotope's tabulated quadrupole moment Q (Stone, IAEA, INDC(NDS)-0833, 2021). A site's number counts its element's sites in the structure's order. The gradients are calculated with harder PAW data than usual, which can change the gradients at elements other than Pa by about a tenth.", "Spin–orbit coupling is left out, which can move the gradients at and beside Pa. In our tests it moved some heavy elements' by next to nothing, and Bi's in Bi₂Se₃ by over half.", "The remaining notes are on the crystal's structure and ground state.", "Few compounds of Pa have been made, so a missing competing phase is likelier than usual.", "Where empty 5f levels set the gap, that in r²SCAN can be far narrower than a hybrid functional's, and we haven't tested it against measurement.", "With spin–orbit coupling a gap in r²SCAN is usually too narrow, so it needn't be nearer the real one than the gap without."], "caution": "Some of these results are doubtful; see the notes after them.", "structure": {"cell": {"a": 7.581, "b": 11.611, "c": 12.045, "beta": 106.8}, "sites": [["Rb", "4e", 0, 0.0792, 0.25], ["Rb", "8f", 0.129, 0.1277, 0.5519], ["Rb", "8f", 0.1498, 0.3815, 0.0825], ["Pa", "4e", 0, 0.6517, 0.25], ["O", "4e", 0, 0.8354, 0.25], ["O", "8f", 0.1422, 0.3598, 0.621], ["O", "8f", 0.2499, 0.105, 0.1183]], "relaxed_in": "r²SCAN", "starting_structure": "a guess, made by putting other elements into another crystal's structure, and relaxing or resizing it with learned potentials"}, "values": {"sites": {"Rb1": {"Vzz_1e21_V_per_m2": -12.7, "asymmetry": 0.0, "isotope": "87Rb", "quadrupole_coupling_size_MHz": 40.9, "highest_NQR_line_MHz": 20.5}, "Rb2": {"Vzz_1e21_V_per_m2": 6.61, "asymmetry": 0.94, "isotope": "87Rb", "quadrupole_coupling_size_MHz": 21.3, "highest_NQR_line_MHz": 12.1}, "Rb3": {"Vzz_1e21_V_per_m2": -8.73, "asymmetry": 0.71, "isotope": "87Rb", "quadrupole_coupling_size_MHz": 28.2, "highest_NQR_line_MHz": 15.2}, "Pa": {"Vzz_1e21_V_per_m2": 85.9, "asymmetry": 0.07, "Vzz_axis": "along b (towards a neighbouring O)"}, "O1": {"Vzz_1e21_V_per_m2": 0.94, "asymmetry": 0.75, "isotope": "17O", "quadrupole_coupling_size_MHz": 0.58, "highest_NQR_line_MHz": 0.16}, "O2": {"Vzz_1e21_V_per_m2": 2.11, "asymmetry": 0.28, "isotope": "17O", "quadrupole_coupling_size_MHz": 1.3, "highest_NQR_line_MHz": 0.385}, "O3": {"Vzz_1e21_V_per_m2": 3.65, "asymmetry": 0.15, "isotope": "17O", "quadrupole_coupling_size_MHz": 2.26, "highest_NQR_line_MHz": 0.674}}}, "ground_state": {"method": "r²SCAN", "program": "dft", "energy_above_hull_meV_per_atom": 0, "magnetic_order": "none"}, "notes_on_the_results": {"notes": ["Where the asymmetry is near 1, Vzz's sign and axis say little."]}, "run_times": {"this_property": ["r²SCAN single point with electric field gradients (22 atoms, 75 k-points, 800 eV cutoff): 39 s on 16 vCPUs (Intel Xeon)."]}}